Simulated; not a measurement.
{"material": "YRh₅ on Ge(001)", "family": "metallic compounds on silicon and germanium", "design": {"semiconductor": "Ge", "face": "(001)", "contact": "YRh5"}, "name": "YRh₅ on Ge(001)", "semiconductor": "Ge", "semiconductor_face": "(001)", "contact": "YRh5", "contact_structure": "relaxed from COD 1523668", "contact_space_group": "P6/mmm", "spin": "none, so any magnetic order is left out", "terminating_element": null, "segregated_element": null, "method": "Periodic cells of alternating semiconductor and contact, each with two interfaces and its own orientation of the contact, which takes the strain. The learned potential PET-MAD chose each cell's endings and arrangement. Our DFT code then relaxed all but the semiconductor's middle in r²SCAN (PAW, 480 eV). A barrier joins r²SCAN's Fermi level to the bulk's HSE06 band edges through the electrostatic potential in that middle, with spin–orbit coupling in the valence edge. It and the interface energy are means of the cell's two interfaces. The interface energy is against the bulk semiconductor and the strained contact, whose strain energy is the learned potential's, at the chemical potentials given, which are in the middle of any range that is left free, and against the pure element for any added atoms. That with no reservoir has each cell at the potentials that favour it least, of those that the two crystals allow. A relaxation has settled once its forces are under 0.12 eV/Å and the next step promises under 0.03 eV, or once they are under 0.35 eV/Å and two steps have gained under 0.03 eV.", "check_against_measurements": {"summary": "This method failed its comparison with measurements on such contacts. Against published barriers of 12 compound contacts on Si and Ge, half of them sputtered nitrides and most with one reading, it was 0.30 eV off (root mean square). The difference between two contacts was 0.36 eV off, which is worse than the 0.26 eV of predicting none, and had the right sign in only 7 of 18 pairs that differ by 0.2 eV or more. Three of the nitrides, including the worst miss, had an amorphous layer at the interface, which the calculation lacks, but it fails without them too. SiGe and interface energies are unchecked. So these values are this method's, and aren't known to be a real contact's.", "properties": {}}, "known_limit": "In the comparison with measurements, six of the seven contacts on Ge whose electron barriers were calculated under 0.35 eV measure 0.49 to 0.60 eV. So a low calculated electron barrier on Ge, or a high one for holes, is probably not a real contact's.", "notes": ["every interface is clean and at 0 K; the search lets the outer 3 to 4 Å of each crystal mix, which for a reactive metal can take up most or all of the contact, as that may be only 11 Å thick", "the search is short and can miss the lowest arrangement, and the barriers have no image lowering or band bending", "the k-mesh is shifted to leave out the zone's centre, so states at a band's very edge aren't sampled; a negative barrier means that the Fermi level lies in the band, and its size is rough", "VASP supplied the band edges' small steps from the k-mesh to the true extrema, and the spin–orbit shift"], "caution": "Some of these results are doubtful; see the notes after them.", "electron_barrier_eV": 0.56, "hole_barrier_eV": 0.09, "hse06_band_gap_eV": 0.65, "interface_energy_J_per_m2": -1.16, "interface_energy_with_no_reservoir_J_per_m2": -0.62, "values_are": "means over the cells", "cells_without_a_result": 0, "barrier_standard_error_eV": 0.14, "barrier_standard_error_is": "from the 0.14 eV by which such a contact's cells usually scatter", "chemical_potentials_against_the_elements_eV": {"Ge": 0.0, "Y": -0.98, "Rh": -0.2}, "cells": [{"contact_face": "(11-20)", "contact_strains_percent": [4.6, -0.1], "area_angstrom2": 80.5, "formula": "Ge80Rh52Y16", "electron_barrier_eV": 0.56, "hole_barrier_eV": 0.09, "interface_energy_J_per_m2": -1.16, "rough_electron_barriers_at_the_semiconductors_upper_and_lower_faces_from_the_field_in_its_middle_eV": [0.5, 0.63], "depth_of_the_deepest_atom_whose_bonding_differs_from_the_bulks_angstrom": 4.4, "k_mesh": [4, 4, 1], "largest_force_eV_per_angstrom": 0.073, "relaxation_settled": true, "thickest_mixed_layer_angstrom": 3.7, "contact_atoms": 68, "contact_atoms_over_3.6_angstrom_from_the_semiconductors": 24, "structure_from_the_learned_potential": {"lattice_angstrom": [[4.013, 8.027, 0.0], [-8.027, 4.013, 0.0], [-3.121, -0.63, 36.323]], "species": ["Rh", "Y", "Y", "Rh", "Rh", "Rh", "Rh", "Rh", "Rh", "Ge", "Rh", "Rh", "Y", "Y", "Rh", "Ge", "Ge", "Rh", "Rh", "Ge", "Rh", "Ge", "Ge", "Y", "Rh", "Ge", "Y", "Ge", "Ge", "Ge", "Ge", "Ge", "Ge", "Ge", "Ge", "Ge", "Ge", "Ge", "Ge", "Ge", "Ge", "Ge", "Ge", "Ge", "Ge", "Ge", "Ge", "Ge", "Ge", "Ge", "Ge", "Ge", "Ge", "Ge", "Ge", "Ge", "Ge", "Ge", "Ge", "Ge", "Ge", "Ge", "Ge", "Ge", "Ge", "Ge", "Ge", "Ge", "Ge", "Ge", "Ge", "Ge", "Ge", "Ge", "Ge", "Ge", "Ge", "Ge", "Ge", "Ge", "Ge", "Ge", "Ge", "Ge", "Ge", "Ge", "Ge", "Ge", "Ge", "Ge", "Ge", "Ge", "Ge", "Rh", "Ge", "Y", "Ge", "Y", "Rh", "Rh", "Rh", "Ge", "Rh", "Rh", "Y", "Rh", "Y", "Rh", "Ge", "Ge", "Ge", "Ge", "Rh", "Rh", "Y", "Y", "Rh", "Rh", "Rh", "Rh", "Rh", "Rh", "Rh", "Rh", "Rh", "Rh", "Rh", "Rh", "Y", "Y", "Rh", "Rh", "Rh", "Rh", "Rh", "Rh", "Rh", "Rh", "Rh", "Rh", "Y", "Y", "Rh", "Rh", "Rh", "Rh", "Rh", "Rh"], "cartesian_positions_angstrom": [[0.543, 0.868, -14.018], [-2.255, 1.95, -14.0], [0.084, 6.438, -13.81], [-4.683, 3.54, -13.76], [2.564, 4.928, -13.787], [-2.574, 7.498, -13.77], [-3.028, 10.255, -13.842], [-5.2, 6.282, -13.485], [0.352, 3.099, -12.592], [-3.124, 5.328, -12.602], [2.934, 7.334, -12.548], [-0.865, 9.196, -12.594], [-6.323, 4.14, -11.606], [-3.516, 8.854, -11.489], [1.356, 5.418, -11.313], [-0.998, 4.525, -11.147], [-1.017, 1.554, -11.269], [-3.143, 3.186, -11.235], [-1.453, 6.897, -11.021], [2.308, 3.144, -11.18], [1.002, 8.278, -10.735], [2.978, 6.864, -10.104], [-0.894, 9.766, -10.224], [-3.718, 5.643, -9.532], [0.422, 2.933, -9.635], [-2.065, 3.09, -8.875], [0.249, 6.008, -8.857], [-2.065, 8.046, -8.728], [-6.532, 4.713, -8.704], [1.74, 8.652, -8.354], [1.008, 3.57, -7.338], [-4.132, 4.038, -7.189], [3.844, 8.051, -7.07], [-4.362, 7.986, -7.197], [-0.234, 8.088, -6.912], [-0.046, 10.144, -5.65], [-3.991, 6.031, -5.698], [-4.036, 9.988, -5.737], [0.042, 2.003, -5.655], [0.017, 5.842, -5.758], [2.007, 6.02, -4.257], [-2.007, 2.007, -4.257], [-2.007, 6.02, -4.257], [-2.007, 10.033, -4.257], [-6.02, 6.02, -4.257], [2.007, 8.027, -2.838], [-2.007, 4.013, -2.838], [-2.007, 8.027, -2.838], [-6.02, 4.013, -2.838], [-6.02, 8.027, -2.838], [-4.013, 8.027, -1.419], [0.0, 0.0, -1.419], [0.0, 4.013, -1.419], [0.0, 8.027, -1.419], [-4.013, 4.013, -1.419], [-4.013, 10.033, 0.0], [0.0, 2.007, 0.0], [0.0, 6.02, 0.0], [0.0, 10.033, 0.0], [-4.013, 6.02, 0.0], [-2.007, 6.02, 1.419], [-2.007, 10.033, 1.419], [-6.02, 6.02, 1.419], [2.007, 6.02, 1.419], [-2.007, 2.007, 1.419], [-2.007, 8.027, 2.838], [-6.02, 4.013, 2.838], [-6.02, 8.027, 2.838], [2.007, 8.027, 2.838], [-2.007, 4.013, 2.838], [0.0, 4.013, 4.257], [0.0, 8.027, 4.257], [-4.013, 4.013, 4.257], [-4.013, 8.027, 4.257], [0.0, 0.0, 4.257], [-0.008, 6.013, 5.752], [0.009, 10.05, 5.657], [-3.971, 6.028, 5.7], [-4.119, 10.028, 5.702], [-0.006, 1.99, 5.631], [-6.032, 5.945, 7.008], [-2.055, 10.135, 6.986], [-1.976, 1.927, 7.071], [-2.006, 6.023, 7.227], [1.967, 5.993, 7.291], [-1.62, 8.286, 8.427], [-6.162, 7.749, 8.582], [-6.05, 4.043, 8.513], [-1.967, 3.835, 8.588], [1.854, 8.109, 8.739], [-4.036, 3.236, 9.756], [0.021, 0.175, 10.113], [-0.016, 3.314, 10.342], [0.019, 8.506, 10.253], [-4.57, 6.929, 10.404], [-1.423, 6.134, 10.422], [-2.86, 8.921, 10.541], [2.127, 5.671, 10.738], [-5.662, 4.779, 11.054], [-0.261, 1.571, 12.175], [-3.637, 10.799, 12.084], [1.551, 8.324, 12.228], [-6.006, 7.258, 12.414], [-0.576, 4.407, 12.451], [-4.717, 2.456, 12.405], [-2.056, 8.23, 12.698], [-3.423, 5.663, 12.894], [1.733, 6.122, 13.399], [-6.33, 4.818, 13.551], [-4.322, 8.657, 13.572], [-0.624, 6.549, 13.654], [-1.946, 2.729, 13.705], [0.373, 8.83, 14.429], [-2.511, 10.247, 14.723], [3.091, 7.918, 15.078], [0.783, 3.584, 15.138], [-4.172, 3.582, 14.875], [-1.775, 4.878, 15.089], [-4.653, 6.352, 15.065], [-2.256, 7.61, 15.319], [-2.15, 2.452, 16.134], [0.145, 6.523, 16.043], [-6.263, 4.548, 16.096], [-4.527, 8.859, 15.999], [1.546, 8.222, 17.588], [-0.584, 4.287, 17.492], [-3.85, 10.918, 17.561], [-5.817, 6.917, 17.514], [-1.05, 9.687, 17.239], [-3.322, 5.366, 17.533], [-0.148, 1.604, 17.586], [1.82, 5.563, 17.841], [-6.069, 4.528, 18.656], [-3.939, 8.462, 18.497], [-2.266, 2.601, 18.696], [-0.393, 6.7, 18.531], [-2.388, 10.216, 19.815], [-4.57, 6.29, 20.017], [0.092, 8.953, 19.882], [-1.798, 4.883, 19.973], [3.001, 7.768, 20.012], [0.772, 3.427, 20.055], [-4.172, 3.629, 20.182], [-2.206, 7.514, 20.096], [-2.105, 2.569, 21.231], [-0.06, 6.501, 21.108], [-6.298, 4.602, 21.238], [-4.253, 8.728, 21.073]]}, "structure_relaxed_in_r2scan": {"lattice_angstrom": [[4.013, 8.027, 0.0], [-8.027, 4.013, 0.0], [-3.108, -0.662, 36.32]], "species": ["Rh", "Y", "Y", "Rh", "Rh", "Rh", "Rh", "Rh", "Rh", "Ge", "Rh", "Rh", "Y", "Y", "Rh", "Ge", "Ge", "Rh", "Rh", "Ge", "Rh", "Ge", "Ge", "Y", "Rh", "Ge", "Y", "Ge", "Ge", "Ge", "Ge", "Ge", "Ge", "Ge", "Ge", "Ge", "Ge", "Ge", "Ge", "Ge", "Ge", "Ge", "Ge", "Ge", "Ge", "Ge", "Ge", "Ge", "Ge", "Ge", "Ge", "Ge", "Ge", "Ge", "Ge", "Ge", "Ge", "Ge", "Ge", "Ge", "Ge", "Ge", "Ge", "Ge", "Ge", "Ge", "Ge", "Ge", "Ge", "Ge", "Ge", "Ge", "Ge", "Ge", "Ge", "Ge", "Ge", "Ge", "Ge", "Ge", "Ge", "Ge", "Ge", "Ge", "Ge", "Ge", "Ge", "Ge", "Ge", "Ge", "Ge", "Ge", "Ge", "Rh", "Ge", "Y", "Ge", "Y", "Rh", "Rh", "Rh", "Ge", "Rh", "Rh", "Y", "Rh", "Y", "Rh", "Ge", "Ge", "Ge", "Ge", "Rh", "Rh", "Y", "Y", "Rh", "Rh", "Rh", "Rh", "Rh", "Rh", "Rh", "Rh", "Rh", "Rh", "Rh", "Rh", "Y", "Y", "Rh", "Rh", "Rh", "Rh", "Rh", "Rh", "Rh", "Rh", "Rh", "Rh", "Y", "Y", "Rh", "Rh", "Rh", "Rh", "Rh", "Rh"], "cartesian_positions_angstrom": [[0.582, 0.87, -14.025], [-2.24, 1.966, -14.03], [0.118, 6.418, -13.791], [-4.658, 3.565, -13.753], [2.574, 4.961, -13.806], [-2.524, 7.502, -13.779], [-3.034, 10.237, -13.851], [-5.184, 6.323, -13.464], [0.369, 3.096, -12.581], [-3.135, 5.394, -12.54], [2.966, 7.364, -12.558], [-0.879, 9.22, -12.58], [-6.305, 4.139, -11.63], [-3.515, 8.856, -11.485], [1.394, 5.381, -11.265], [-0.991, 4.538, -11.155], [-1.011, 1.55, -11.282], [-3.118, 3.233, -11.258], [-1.47, 6.893, -11.002], [2.312, 3.141, -11.15], [0.985, 8.332, -10.754], [2.977, 6.924, -10.118], [-0.85, 9.838, -10.194], [-3.772, 5.666, -9.422], [0.407, 2.925, -9.626], [-2.098, 3.084, -8.876], [0.295, 6.016, -8.871], [-2.026, 8.08, -8.783], [-6.618, 4.652, -8.762], [1.742, 8.665, -8.323], [0.932, 3.62, -7.31], [-4.156, 3.998, -7.171], [3.84, 8.049, -7.032], [-4.411, 7.97, -7.204], [-0.241, 8.063, -6.914], [-0.041, 10.118, -5.64], [-3.988, 6.022, -5.7], [-4.034, 9.958, -5.73], [0.034, 2.008, -5.639], [0.016, 5.839, -5.745], [2.007, 6.02, -4.257], [-2.007, 2.007, -4.257], [-2.007, 6.02, -4.257], [-2.007, 10.033, -4.257], [-6.02, 6.02, -4.257], [2.007, 8.027, -2.838], [-2.007, 4.013, -2.838], [-2.007, 8.027, -2.838], [-6.02, 4.013, -2.838], [-6.02, 8.027, -2.838], [-4.013, 8.027, -1.419], [0.0, 0.0, -1.419], [0.0, 4.013, -1.419], [0.0, 8.027, -1.419], [-4.013, 4.013, -1.419], [-4.013, 10.033, 0.0], [0.0, 2.007, 0.0], [0.0, 6.02, 0.0], [0.0, 10.033, 0.0], [-4.013, 6.02, 0.0], [-2.007, 6.02, 1.419], [-2.007, 10.033, 1.419], [-6.02, 6.02, 1.419], [2.007, 6.02, 1.419], [-2.007, 2.007, 1.419], [-2.007, 8.027, 2.838], [-6.02, 4.013, 2.838], [-6.02, 8.027, 2.838], [2.007, 8.027, 2.838], [-2.007, 4.013, 2.838], [0.0, 4.013, 4.257], [0.0, 8.027, 4.257], [-4.013, 4.013, 4.257], [-4.013, 8.027, 4.257], [0.0, 0.0, 4.257], [0.003, 6.013, 5.745], [0.003, 10.053, 5.657], [-3.978, 6.031, 5.685], [-4.106, 10.025, 5.694], [-0.01, 1.992, 5.632], [-6.027, 5.955, 6.996], [-2.058, 10.128, 6.996], [-1.986, 1.926, 7.068], [-2.011, 6.032, 7.203], [1.976, 5.998, 7.269], [-1.592, 8.264, 8.416], [-6.174, 7.767, 8.576], [-6.032, 4.06, 8.505], [-1.973, 3.855, 8.568], [1.842, 8.098, 8.721], [-4.024, 3.282, 9.761], [0.012, 0.203, 10.077], [-0.021, 3.333, 10.324], [0.014, 8.472, 10.258], [-4.567, 6.95, 10.398], [-1.442, 6.123, 10.397], [-2.818, 8.918, 10.553], [2.124, 5.706, 10.687], [-5.66, 4.807, 11.07], [-0.226, 1.606, 12.145], [-3.632, 10.829, 12.06], [1.588, 8.324, 12.216], [-5.959, 7.316, 12.404], [-0.608, 4.426, 12.446], [-4.71, 2.45, 12.402], [-2.013, 8.246, 12.714], [-3.433, 5.665, 12.895], [1.744, 6.081, 13.348], [-6.31, 4.814, 13.556], [-4.264, 8.679, 13.601], [-0.614, 6.545, 13.668], [-1.926, 2.71, 13.703], [0.418, 8.809, 14.404], [-2.547, 10.292, 14.757], [3.11, 7.924, 15.039], [0.779, 3.556, 15.123], [-4.175, 3.574, 14.863], [-1.77, 4.874, 15.08], [-4.671, 6.332, 15.066], [-2.282, 7.588, 15.312], [-2.116, 2.426, 16.111], [0.204, 6.475, 16.018], [-6.251, 4.54, 16.12], [-4.597, 8.842, 16.003], [1.575, 8.206, 17.529], [-0.576, 4.272, 17.467], [-3.874, 10.921, 17.504], [-5.848, 6.918, 17.515], [-1.067, 9.62, 17.269], [-3.324, 5.389, 17.556], [-0.149, 1.61, 17.577], [1.798, 5.548, 17.874], [-6.1, 4.534, 18.674], [-3.939, 8.462, 18.502], [-2.276, 2.592, 18.679], [-0.421, 6.717, 18.48], [-2.427, 10.229, 19.846], [-4.574, 6.273, 20.026], [0.133, 8.929, 19.896], [-1.832, 4.888, 19.953], [2.99, 7.736, 19.987], [0.775, 3.456, 20.056], [-4.186, 3.601, 20.169], [-2.199, 7.502, 20.1], [-2.123, 2.579, 21.235], [-0.059, 6.498, 21.082], [-6.29, 4.599, 21.251], [-4.219, 8.707, 21.092]]}}], "notes_on_the_results": {"notes": ["in its cell the two crystals have mixed, so the interface isn't abrupt: the barrier there is that of the mixed layer found, and not of the contact's own crystal and face, and the interface energy includes the heat of that reaction, as far as this thin cell and short search let it go", "the search could add or remove atoms at the chemical potentials given, as if from a reservoir, and the interface energy includes what that gained; had the two crystals been their only source, with pure elements left over, the same cells would give −0.62 J/m², or less if those elements reacted in turn"]}, "run_times": ["structure search with the learned potential PET-MAD (148 atoms): 754 s on 16 vCPUs (AMD EPYC).", "r²SCAN relaxation in our DFT code (148 atoms): 219 s on 16 vCPUs (AMD EPYC).", "r²SCAN single point in our DFT code (148 atoms): 658 s on 60 vCPUs (AMD EPYC)."]}